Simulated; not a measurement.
{"formula": "LaAu2Zn4", "space_group": "Cmmm", "property": "Mössbauer parameters", "of": {"nucleus": "197Au"}, "method": {"name": "r²SCAN", "program": "dft", "known_error": "Those of linear gold(I) were 11 to 38% too small, and those of square-planar gold(III) up to 1.9 mm/s off, most of all where the measured one is near zero."}, "notes": ["Spin–orbit coupling is left out, which can move the gradients at and beside Au. In our tests it moved some heavy elements' by next to nothing, and Bi's in Bi₂Se₃ by over half.", "The line was fitted to shifts from −1.47 to +2.45 mm/s, so one outside that range may be further off."], "structure": {"cell": {"a": 4.321, "b": 14.229, "c": 4.307}, "sites": [["La", "2a", 0, 0, 0], ["Au", "4j", 0, 0.4049, 0.5], ["Zn", "4i", 0, 0.3027, 0], ["Zn", "4j", 0, 0.1968, 0.5]], "relaxed_in": "r²SCAN", "starting_structure": "a calculated one from the Alexandria database"}, "values": {"sites": {"Au": {"isomer_shift_mm_per_s": null, "quadrupole_splitting_mm_per_s": -1.53, "Vzz_1e21_V_per_m2": -14.4, "asymmetry": 0.14, "Vzz_axis": "along b (towards a neighbouring Au)"}}}, "ground_state": {"method": "r²SCAN", "program": "dft", "energy_above_hull_meV_per_atom": 44, "magnetic_order": "none"}, "notes_on_the_results": {"notes": ["The parameters are for atoms at rest. Velocities are for the γ ray of 77.3 keV. The splitting has the sign of eQVzz, for the ground level's tabulated quadrupole moment Q of +547 mb (Stone, IAEA, INDC(NDS)-0833, 2021).", "At Au the isomer shift comes out as +4.24 mm/s.", "By Löwdin's projections in the DFT code, Au's d orbitals hold 9.69 electrons, and dxy + dx²−y² − (dxz + dyz)/2 − dz² is 0.00, with z along the axis of Vzz. These counts move charge from anions to cations, so they compare only between sites with like neighbours, and to about 0.03 electron. A positive imbalance makes Vzz more positive, but uneven p orbitals, which aren't counted, often outweigh it.", "The isomer shift is against a source in Pt, from the density at the nucleus by a straight line that is fitted to the measured shifts of 12 sites. It misses those by nearly a fifth of their range, so the shift isn't given as a value.", "The remaining notes are on the crystal's structure and ground state.", "Another structure of this formula, one from Alexandria in space group P4_2/mnm, lies 29 meV per atom below the crystal."]}, "run_times": {"this_property": ["r²SCAN single point with electric field gradients (7 atoms, 3,200 k-points): 38 s on 4 vCPUs (Intel Xeon).", "r²SCAN single point with electric field gradients on a coarser k-mesh as a check (7 atoms, 1,536 k-points): 55 s on 4 vCPUs (Intel Xeon).", "r²SCAN single point (7 atoms, 672 k-points): 42 s on 4 vCPUs (Intel Xeon).", "Together these used 9.0 vCPU-minutes."]}}